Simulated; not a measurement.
{"formula": "Li2Ca3N6", "space_group": "Pmma", "property": "surface energy and work function", "of": {"face": "(1 3 1)", "terminations": ["half a plane of Li2N4, with 2 N at 0.10 Å beneath it as cut", "half a plane of Li2N4, with 2 N at 0.11 Å beneath it as cut"]}, "method": {"name": "r²SCAN on a slab", "program": "dft"}, "notes": ["The cut leaves half of one plane on each side, and a face that ends in a whole plane can have very different values.", "The cut breaks 22.7 Ca–N (2.45 to 2.55 Å) and 11.4 Li–N (2.23 to 2.26 Å) bonds per nm², for the two new faces together.", "The slab's two sides differ, so its energy and stress are their means, and any pair of numbers is in the order of the terminations.", "The slab is bare and stoichiometric. A learned potential (PET-OMat) chose its cut and starting positions, from which r²SCAN relaxed it, with its middle held."], "caution": "Some of these results are doubtful; see the notes after them.", "values": {"mean_surface_energy_J_per_m2": null, "work_function_eV": null}, "structure": {"cell": {"a": 4.778, "b": 14.042, "c": 8.1}, "sites": [["Li", "4g", 0, 0.167, 0], ["Li", "4h", 0, 0.3326, 0.5], ["Ca", "2e", 0.25, 0, 0.1801], ["Ca", "2f", 0.25, 0.5, 0.6811], ["Ca", "4k", 0.25, 0.1615, 0.6615], ["Ca", "4k", 0.25, 0.3407, 0.1583], ["N", "4k", 0.25, 0.0463, 0.8928], ["N", "4k", 0.25, 0.1738, 0.2328], ["N", "4k", 0.25, 0.2188, 0.3726], ["N", "4k", 0.25, 0.2805, 0.8738], ["N", "4k", 0.25, 0.3276, 0.7339], ["N", "4k", 0.25, 0.4539, 0.3926]], "relaxed_in": "r²SCAN", "starting_structure": "a measured one from the Crystallography Open Database", "slab": {"atoms": 176, "thickness_A": 12.4, "surface_cell": {"a": 9.4, "b": 18.82, "gamma": 96.5}}}, "ground_state": {"method": "r²SCAN", "program": "dft", "energy_above_hull_meV_per_atom": 74, "magnetic_order": "ferrimagnetic", "kind_of_order_is_decided_in_this_method": false}, "notes_on_the_results": {"notes": ["More than 3.5 Å below the face, neighbouring atoms move 0.5 Å against each other as the slab relaxes, so it may no longer be a piece of this crystal. So its figures are unreliable, and none is given as a value.", "The remaining notes are on the crystal's structure and ground state.", "The crystal's structure is within 0.1 Å of space group P6_3/mcm.", "The magnetic order is undecided, since the lowest states are too close to rank with confidence. DFT often gives a metal weak moments that the real one lacks, so this one's may not be real.", "In its magnetic order, a distortion shifts atoms by up to 0.02 Å, which is averaged out in the structure that is given."], "on_the_method": {"known_error": "None applies, since it gives no value."}}, "run_times": {"this_property": ["The learned potential PET-OMat, first guess at the structure, which DFT may not use (44 atoms): 17 s on 4 vCPUs (AMD EPYC).", "The learned potential PET-OMat, screening and relaxations of candidate slabs, 6 runs: from 15 s (at most 96 atoms) to 28 min (at most 200 atoms, 6 faces) on 16 vCPUs, summing to 64 min.", "r²SCAN relaxation in a fixed cell, 3 runs (176 atoms, 8 k-points, spin-polarised, cell with vacuum): from 15 min (7 steps) to 46 min (16 steps) on 16 vCPUs (AMD EPYC), summing to 1.7 h.", "r²SCAN relaxation in a fixed cell, 2 runs (176 atoms, 10 k-points, spin-polarised, cell with vacuum): 16 min (9 steps) and 26 min (13 steps) on 32 vCPUs (AMD EPYC).", "r²SCAN single point, 4 runs (176 atoms, spin-polarised, cell with vacuum): from 9.4 min (18 k-points) to 29 min (21 k-points) on 32 vCPUs (AMD EPYC), summing to 71 min.", "r²SCAN single point, 3 runs (spin-polarised): from 5.5 min (44 atoms, 378 k-points) to 23 min (176 atoms, 18 k-points, cell with vacuum) on 16 vCPUs (AMD EPYC), summing to 41 min.", "Together these used 116 vCPU-hours.", "These runs were for 5 cuts of its faces together."]}}